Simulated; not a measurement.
{"formula": "KZnF3", "space_group": "Pm-3m", "property": "an insulator's onset of absorption, refractive index and limiting solar efficiency", "method": {"name": "an absorption spectrum, starting from the crystal as relaxed in r²SCAN", "program": "dft", "settings": {"gap": "own", "wavelength": 589, "thickness": 500}, "run_in": "r²SCAN", "by_quantity": ["optical gap: r²SCAN with independent particles and r²SCAN's gap, where absorption reaches 1 per μm; by direct transitions alone, 1.97 eV above the indirect gap", "birefringence: r²SCAN with independent particles and r²SCAN's gap, at 589 nm; in size", "birefringence: r²SCAN with independent particles and r²SCAN's gap, at long wavelengths; in size", "electronic permittivity: r²SCAN with independent particles and r²SCAN's gap", "refractive index: r²SCAN with independent particles and r²SCAN's gap, at 589 nm", "refractive index: r²SCAN with independent particles and r²SCAN's gap, at long wavelengths"], "in_general": "Direct transitions are summed as independent particles, usually on r²SCAN's bands, and all are moved by one shift, to the chosen method's least direct gap. Excitons, local fields, phonons and spin–orbit coupling are left out. Abbe numbers are typically a quarter too high, and absorption near the edge is often only half the measured. The DFT code gives the shifted dielectric function and the gap's transitions, from few k-points, since it interpolates by k·p theory. Our own scripts work out the absorption, indices, Kane energy and a film's limiting efficiency under NREL's ASTM G173 spectrum."}, "values": {"photon_energy_at_which_absorption_reaches_1_per_μm_in_eV": "6.61 (by direct transitions alone, 1.97 eV above the indirect gap)", "height_of_the_onset_of_absorption_above_the_band_gap_in_eV": 1.97, "Kane_energy_of_the_transition_across_the_least_direct_gap_in_eV": 7.48, "spread_of_the_onset_of_absorption_between_polarisations_in_eV": 0, "absorption_coefficient_at_589_nm_in_per_μm": 0, "limiting_solar_efficiency_of_a_film_500_nm_thick_in_%": 0, "refractive_index_at_589_nm": 1.53, "refractive_index_at_589_nm_if_that_lies_below_the_direct_gap": 1.53, "long-wave_refractive_index_by_independent_particles": 1.52, "electronic_permittivity_by_independent_particles": 2.3, "birefringence_at_589_nm": 0, "birefringence_at_589_nm_if_that_lies_below_the_direct_gap": 0, "long-wave_birefringence_by_independent_particles": 0, "Abbe_number": 67.6}, "structure": {"cell": {"a": 4.046}, "sites": [["K", "1a", 0, 0, 0], ["Zn", "1b", 0.5, 0.5, 0.5], ["F", "3c", 0, 0.5, 0.5]], "relaxed_in": "r²SCAN", "starting_structure": "a measured one from the Crystallography Open Database"}, "notes_on_the_results": {"notes": ["Optical spectrum by independent particles, in the DFT code with r²SCAN, without excitons, local fields, phonons or spin–orbit coupling. The least direct gap is the same as in r²SCAN, 6.61 eV. The band gap in r²SCAN is 4.64 eV, and without phonons nothing is absorbed between the two.", "The transition across r²SCAN's least direct gap, at Γ, is allowed: its Kane energy 2|p|²/m is 7.48 eV, as a mean over polarisations. That is summed over the 3 transitions within about 0.03 eV of the lowest.", "Averaged over polarisations, absorption reaches 1 per μm (10⁴ cm⁻¹) at 6.61 eV, which is 1.97 eV above the band gap of 4.64 eV, and 10 per μm at 6.89 eV. At 589 nm (2.10 eV) there is none.", "Up to 14 eV, the mean ε₂ has peaks of 1.5 at 8.6 eV, 1.3 at 9.5 eV and 1.9 at 11.9 eV.", "With the ions held, the mean permittivity is 2.30 in the static limit, for a long-wave index of 1.52. At 589 nm the refractive index is 1.53. The index rises by 0.0078 from 656 to 486 nm, for an Abbe number of 67.6.", "So wide a gap takes little sunlight: a film 500 nm thick would have a limiting efficiency of 0.0%."]}, "run_times": {"this_calculation": ["r²SCAN single point with independent-particle optics, 2 runs (5 atoms, 256 k-points): 4 s (1 k-point for the optics, 12 empty bands) and 11 s (18 empty bands) on 4 vCPUs (AMD EPYC)."]}}